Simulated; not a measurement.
{"formula": "Ba2GeTeSe5", "space_group": "Cmc2_1", "property": "plasma frequency and Fermi velocity", "method": {"name": "r²SCAN+rVV10", "program": "The DFT code and BoltzTraP2 26.3.1", "known_error": "In our tests on 28 metals, its plasma frequencies missed the measured ones by 13% in the median and were mostly too high, most of all in the magnets Fe and FeSn, at 1.7 and 2.6 times the measured."}, "notes": ["BoltzTraP2 interpolated the bands from 1254 irreducible k-points. The sums over the Fermi surface are at 300 K, without spin–orbit coupling. The plasma frequency is Drude's, unscreened. All electrons are taken to have one mean free path λ, which isn't calculated. Correlations that make electrons heavier are left out."], "caution": "Some of these results are doubtful; see the notes after them.", "structure": {"cell": {"a": 4.671, "b": 17.903, "c": 12.909}, "sites": [["Ba", "4a", 0, 0.1058, 0], ["Ba", "4a", 0, 0.1359, 0.3617], ["Ge", "4a", 0, 0.4454, 0.2716], ["Te", "4a", 0, 0.2107, 0.6462], ["Se", "4a", 0, 0.0302, 0.6959], ["Se", "4a", 0, 0.2919, 0.0446], ["Se", "4a", 0, 0.3221, 0.346], ["Se", "4a", 0, 0.3527, 0.6789], ["Se", "4a", 0, 0.4828, 0.9291]], "relaxed_in": "r²SCAN+rVV10", "starting_structure": "a calculated one from the Alexandria database"}, "values": {"plasma_frequency_eV": 2.79, "rms_fermi_velocity_1e5_m_per_s": 8.77, "resistivity_times_mean_free_path_1e-16_ohm_m2": 55.6, "lowest_plasma_frequency_eV": 0.29, "highest_plasma_frequency_eV": 4.81, "resistivity_times_mean_free_path_along_best_axis_1e-16_ohm_m2": 18.7, "resistivity_times_mean_free_path_along_worst_axis_1e-16_ohm_m2": null}, "ground_state": {"method": "r²SCAN+rVV10", "program": "dft", "energy_above_hull_meV_per_atom": 87, "magnetic_order": "none"}, "notes_on_the_results": {"notes": ["The plasma frequency is 4.81 eV along a, 0.33 along c and 0.29 along b, with a root mean square of 2.79. On their own k-mesh, these sums have 0.12 states per eV and atom at the Fermi level.", "The resistivity times λ is 18.7 × 10⁻¹⁶ Ω m² along a, 3300 along c and 4300 along b, with a harmonic mean of 55.6. A product of over 999 isn't given as a value, since it is only rough, and the k-mesh's noise can make it far too low.", "Its free electrons move almost only along one direction. Such a metal often opens a gap by a Peierls distortion, which needs a larger cell or less symmetry than the relaxation allows."]}, "run_times": {"this_property": ["r²SCAN+rVV10 single point with band energies, 9 runs (18 atoms, 96 k-points): from 34 s (bands at 34 k-points) to 5.5 min (bands at 1,254 k-points) on 16 vCPUs (AMD EPYC), summing to 19 min.", "BoltzTraP2, band interpolation and Boltzmann transport, 5 runs (18 atoms, 4 bands): from 3 s (34 irreducible k-points) to 12 s (1,254 irreducible k-points) on 4 vCPUs (AMD EPYC), summing to 25 s.", "Together these used 5.2 vCPU-hours."]}}